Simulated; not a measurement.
{"formula": "Ca6AuIn3", "space_group": "P2_1/m", "property": "Mössbauer parameters", "of": {"nucleus": "197Au"}, "method": {"name": "r²SCAN", "program": "dft", "known_error": "Those of linear gold(I) were 11 to 38% too small, and those of square-planar gold(III) up to 1.9 mm/s off, most of all where the measured one is near zero."}, "notes": ["Spin–orbit coupling is left out, which can move the gradients at and beside Au and In. In our tests it moved some heavy elements' by next to nothing, and Bi's in Bi₂Se₃ by over half.", "The line was fitted to shifts from −1.47 to +2.45 mm/s, so one outside that range may be further off."], "values": {"sites": {"Au": {"isomer_shift_mm_per_s": null, "quadrupole_splitting_mm_per_s": 1.3, "Vzz_1e21_V_per_m2": 12.1, "asymmetry": 0.23, "Vzz_axis": "at 36° to its shortest bond (to Ca)"}}}, "structure": {"cell": {"a": 9.43, "b": 5.367, "c": 12.411, "beta": 111.77}, "sites": [["Ca", "2e", 0.0211, 0.25, 0.4198], ["Ca", "2e", 0.2653, 0.25, 0.0006], ["Ca", "2e", 0.3665, 0.25, 0.3596], ["Ca", "2e", 0.3797, 0.25, 0.649], ["Ca", "2e", 0.6523, 0.25, 0.1688], ["Ca", "2e", 0.8237, 0.25, 0.8429], ["Au", "2e", 0.5442, 0.25, 0.9056], ["In", "2e", 0.0762, 0.25, 0.7221], ["In", "2e", 0.7361, 0.25, 0.5265], ["In", "2e", 0.9794, 0.25, 0.1354]], "relaxed_in": "r²SCAN", "starting_structure": "a calculated one from the Alexandria database"}, "ground_state": {"method": "r²SCAN", "program": "dft", "energy_above_hull_meV_per_atom": 38, "magnetic_order": "none"}, "notes_on_the_results": {"notes": ["The parameters are for atoms at rest. Velocities are for the γ ray of 77.3 keV. The splitting has the sign of eQVzz, for the ground level's tabulated quadrupole moment Q of +547 mb (Stone, IAEA, INDC(NDS)-0833, 2021).", "At Au the isomer shift comes out as +6.50 mm/s.", "By Löwdin's projections in the DFT code, Au's d orbitals hold 9.67 electrons, and dxy + dx²−y² − (dxz + dyz)/2 − dz² is −0.01, with z along the axis of Vzz. These counts move charge from anions to cations, so they compare only between sites with like neighbours, and to about 0.03 electron. A positive imbalance makes Vzz more positive, but uneven p orbitals, which aren't counted, often outweigh it.", "The isomer shift is against a source in Pt, from the density at the nucleus by a straight line that is fitted to the measured shifts of 12 sites. It misses those by nearly a fifth of their range, so the shift isn't given as a value."]}, "run_times": {"this_property": ["r²SCAN single point with electric field gradients (20 atoms, 324 k-points): 1.9 min on 16 vCPUs (Intel Xeon).", "r²SCAN single point with electric field gradients on a coarser k-mesh as a check (20 atoms, 160 k-points): 3.3 min on 4 vCPUs (Intel Xeon).", "r²SCAN single point (20 atoms, 160 k-points): 39 s on 16 vCPUs (Intel Xeon).", "Together these used 54 vCPU-minutes."]}}